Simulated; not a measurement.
{"formula": "Ba2ErCu3O6", "space_group": "P4/mmm", "property": "relaxed structure and formation energy", "method": {"name": "r²SCAN", "program": "our DFT code", "known_error": "On compounds of trivalent lanthanides with 4f in the core in our tests, it missed measured volumes by 1.5% and five formation enthalpies by 0.1 eV per atom on average. Its competing phases and elements may have used any of our builds. Put on one zero, their energies agreed within 0.13 meV per atom in nine of ten, but about one magnetic run in fifty ended in another state."}, "notes": ["A learned potential took the relaxation's first steps, and DFT finished it. No distortion of lower symmetry was looked for, except any that an order of spins or orbitals brings, so the crystal may be unstable against one.", "The hull is built from a list of measured and predicted phases of these elements, in the same method. Most of those were relaxed by a learned potential and then loosely by DFT, which in a few left the potential's cell as it was.", "A label such as Cu1 counts that element's sites, in the structure's order.", "The formation energy is relative to bcc Ba, hcp Er (taken without spin, though weak 5d moments would lower that metal by about 20 meV per atom in r²SCAN with 4f frozen), fcc Cu and O₂ molecules.", "Our list of phases has no other structure of this formula, so none was compared.", "Er is calculated as trivalent, with its 4f electrons held in the core, so their moment and levels are left out. Its PAW file is pslibrary's, regenerated with an added f projector that was set by agreement with VASP.", "Holding 4f in the core leaves false steps in formation energy from one lanthanide to the next. In our tests against measurement, and relative to La₂O₃, the sesquioxides in plain r²SCAN are bound too weakly by 0.4 eV for each Pr, 0.25 for Nd and 0.1 for Sm, and too strongly by up to 0.1 for Tb to Er and 0.2 for Tm. Gd's and Lu's, with 4f in the valence, are 0.15 and 0.2 too weak on that scale. The steps are smaller in alloys. The energy above the hull mostly cancels these steps. r²SCAN binds monovalent Cu in oxides too weakly against divalent Cu and the metal, by about 0.1 eV for each Cu atom in our test against measurement. So it makes Cu₂O unstable against CuO and Cu, though the real one is stable. A frozen 4f shell overstates the lanthanides' contraction. In our r²SCAN tests against measured cells, insulators' volumes were typically 2% too large with Pr or Nd and 1 to 2% too small with Dy to Tm, against 0.5% too large with Y, La or Lu.", "Its gap is called direct or indirect in the zone of the magnetic cell, which is twice as large as the crystal's primitive cell and folds its bands.", "r²SCAN can choose the wrong magnetic order, or give one to a crystal that really has none."], "caution": "Some of these results are doubtful; see the notes after them.", "values": {"formation_energy_eV_per_atom": -2.149, "energy_above_hull_meV_per_atom": 0, "band_gap_eV": 0.19, "gap_is_direct": false, "least_direct_gap_eV": 0.65, "density_g_per_cm3": 6.93, "volume_Å3_per_atom": 14.55, "magnetic_order_without_4f_moments": "antiferromagnetic", "kind_of_order_is_decided_in_this_method": true, "net_moment_without_4f_moments_μB_per_formula_unit": 0.0, "dimensions_of_bonding": 3, "is_polar": false, "nearest_neighbours_Å": {"Cu–O": 1.8, "Er–O": 2.38, "Ba–O": 2.76}, "neighbours": {"Ba": "8 O (4 at 2.76 and 4 at 2.93 Å)", "Er": "8 O at 2.38 Å [ErO₈ cube]", "Cu1": "2 O at 1.80 Å (180° apart)", "Cu2": "5 O (4 at 1.92 and 1 at 2.57 Å) [CuO₄ square]", "O1": "2 Cu at 1.80 and 2.57 Å and 4 Ba at 2.76 Å", "O2": "2 Cu at 1.92 Å (170° apart), 2 Er at 2.38 Å and 2 Ba at 2.93 Å"}, "shortest_distances_of_other_pairs_Å": {"Er–Cu": 3.13, "Cu–Cu": 3.15, "Ba–Cu": 3.4, "Ba–Er": 3.63, "Ba–Ba": 3.83, "Er–Er": 3.83}, "lowest_mixture_of_other_formulas": [{"formula": "BaEr2CuO5", "space_group": "Pnma", "share_of_atoms": 0.375, "formation_energy_eV_per_atom": -3.049, "structure_is_from": "the Materials Project"}, {"formula": "BaCuO2", "space_group": "Cmcm", "share_of_atoms": 0.333, "formation_energy_eV_per_atom": -1.864, "structure_is_from": "the Materials Project"}, {"formula": "BaCu2O2", "space_group": "I4_1/amd", "share_of_atoms": 0.208, "formation_energy_eV_per_atom": -1.495, "structure_is_from": "the Materials Project"}, {"formula": "CuO", "space_group": "C2/c", "share_of_atoms": 0.083, "formation_energy_eV_per_atom": -0.771, "structure_is_from": "the Materials Project"}], "energy_above_that_mixture_meV_per_atom": -8}, "structure": {"cell": {"a": 3.832, "c": 11.886}, "sites": [["Ba", "2g", 0, 0, 0.3052], ["Er", "1a", 0, 0, 0], ["Cu", "1d", 0.5, 0.5, 0.5], ["Cu", "2h", 0.5, 0.5, 0.1324], ["O", "2h", 0.5, 0.5, 0.3488], ["O", "4i", 0, 0.5, 0.1182]], "relaxed_in": "r²SCAN", "before_relaxation": {"source": "a calculated one from the Open Quantum Materials Database", "space_group": "P4/mmm", "cell": {"a": 3.832, "c": 11.831}, "sites": [["Ba", "2g", 0, 0, 0.3064], ["Er", "1a", 0, 0, 0], ["Cu", "1d", 0.5, 0.5, 0.5], ["Cu", "2h", 0.5, 0.5, 0.1371], ["O", "2h", 0.5, 0.5, 0.3482], ["O", "4i", 0, 0.5, 0.1193]]}}, "notes_on_the_results": {"notes": ["Through its 8 O, Ba shares faces with 4 Ba, 1 Er and 4 Cu, and corners with 4 Ba, 4 Er and 4 Cu. Through its 8 O, Er shares faces with 2 Ba, edges with 4 Er and 8 Cu, and corners with 8 Ba. Through its 2 O, Cu1 shares corners with 8 Ba and 2 Cu (Cu–O–Cu 180°). Through its 5 O, Cu2 shares faces with 4 Ba, edges with 4 Er, and corners with 5 Cu (Cu–O–Cu 170 to 180°).", "The relaxed crystal is itself among the listed phases, one built by analogy with a form of Ba₂SmCu₃O₆.", "Without a U, the gap in r²SCAN of a compound with moments on an open d shell can be several times too narrow."]}, "run_times": {"relaxation_and_ground_state": ["The learned potential PET-OMat, first guess at the structure, which DFT may not use (12 atoms): 10 s on 4 vCPUs (AMD EPYC).", "Our DFT code, r²SCAN single point, 12 runs: from 10 s (12 atoms, 144 k-points, light settings) to 63 s (24 atoms, 72 k-points, spin-polarised, light settings) on 4 vCPUs, summing to 5.2 min.", "Our DFT code, r²SCAN single point, 2 runs (24 atoms, spin-polarised): 16 s (100 k-points) and 19 s (72 k-points, light settings) on 16 vCPUs (AMD EPYC).", "Our DFT code, r²SCAN relaxation, 3 runs (6 steps): from 10 s (12 atoms, 200 k-points) to 27 s (24 atoms, 100 k-points, spin-polarised) on 16 vCPUs (AMD EPYC), summing to 51 s.", "Our DFT code, r²SCAN single point with band energies, 2 runs (24 atoms, 100 k-points, spin-polarised): 19 s (bands at 6 k-points) and 37 s (bands at 59 k-points) on 16 vCPUs (AMD EPYC).", "Together these used 59 vCPU-minutes."]}}